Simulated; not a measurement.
{"formula": "Zr2SeS2", "space_group": "C2/c", "property": "optical response and colour of a metal", "method": {"name": "r²SCAN", "program": "dft", "known_error": "In our tests on 21 metals, its reflectance near 633 nm missed the measured one by 4 percentage points in the median, but by 19 to 28 in copper, TiN and AuAl₂, and in an earlier test by 38 in VN."}, "notes": ["The spectrum is that of independent particles, without local fields or spin–orbit coupling. The free electrons' damping isn't calculated, but taken as 0.1 eV. The transitions between bands are smeared by 0.1 eV, and their lifetimes, which would smooth peaks and dips, are left out.", "A reflectance is a flat surface's at normal incidence, and the colour is that of its mirror reflection in daylight. They and ε are means over polarisations. The film is free-standing and has that mean ε, and the sunlight is AM1.5G. The sphere is far smaller than the wavelength, and a value for a range is a mean over photon energy. The dip is the lowest clear local minimum from 390 to 750 nm, and its place is only rough.", "The lowest plasmon is taken as the first energy at which ε₁ rises through zero with an ε₂ under 2, or under 5 if that zero is sharp. The strongest peak of energy loss can lie far higher. Over 8 eV ε₁ often grazes zero, so the plasmon can be many eV wide, and another zero could have counted. Its energy hasn't been tested against measurement."], "structure": {"cell": {"a": 6.419, "b": 11.035, "c": 6.402, "beta": 110.39}, "sites": [["Zr", "8f", 0.2378, 0.0876, 0.0029], ["Se", "4e", 0, 0.4055, 0.25], ["S", "4e", 0, 0.0866, 0.25], ["S", "4e", 0, 0.7482, 0.25]], "relaxed_in": "r²SCAN", "starting_structure": "a calculated one from the Alexandria database"}, "values": {"unscreened_plasma_energy_of_free_electrons_eV": 4.09, "least_unscreened_plasma_energy_over_polarisations_eV": 2.88, "polarisation_of_plasmon_and_onset": "in the direction in which the crystal conducts best", "lowest_plasmon_eV": 19.8, "interband_onset_eV": null, "reflectance_percent": {"450 nm": 23, "550 nm": 25, "633 nm": 31, "650 nm": 33}, "permittivity_at_633_nm": {"ε1": -0.16, "ε2": 6.4}, "dip_in_reflectance": {"wavelength_nm": 480, "reflectance_percent": 22}, "interband_ε2": {"0.5 eV": 27, "0.75 eV": 15, "1 eV": 7.1, "1.25 eV": 9.6, "1.5 eV": 8.5, "2 eV": 5.7, "3 eV": 5.6, "5 eV": 7.1}, "plasmonic_quality_−ε1/ε2_at_633_nm": 0.02, "colour_CIELAB": {"L*": 57, "a*": 5, "b*": 3, "C*": 6}, "sunlight_absorbed_by_an_opaque_piece_percent": 53, "daylight_through_a_10_nm_film_percent": 61, "width_of_hyperbolic_range_eV": 0.32, "absorption_of_a_small_sphere_in_water_um2_per_um3": {"400 to 700 nm": 17, "700 to 1350 nm": 15}, "mean_interband_ε2_from_800_to_2500_nm": 13}, "ground_state": {"method": "r²SCAN", "program": "dft", "energy_above_hull_meV_per_atom": 38, "magnetic_order": "none"}, "notes_on_the_results": {"notes": ["The free electrons' plasma energy is 4.09 eV (5.0 at 32° from c, 4.1 at 11° from a and 2.9 along b). The plasmon is given for light polarised in the direction in which the crystal conducts best. That polarisation's ε₁ first rises through zero at 1.93 eV, but with an ε₂ of 2.4 that is too damped to count as a plasmon. With such a loss a zero counts only if its width is under a fifth of its energy, and this one's width is 0.41 eV. The lowest zero that is sharp, or has little loss, is the plasmon at 19.80 eV.", "Up to 8 eV, the mean ε₂ of the transitions between bands has a local peak of 8.2 at 3.7 eV. For light polarised in the direction in which the crystal conducts best, the ε₂ of the transitions between bands is already over 1 at 0.3 eV, the lowest energy that is looked at, so no onset is given. A clear window, in which it stays under 1 just above the plasmon, is looked for only where the plasmon lies under 5 eV.", "At 633 nm, by axis, ε is −2.5 + 13i along b, −0.08 + 2.3i at 52° from a and 2.1 + 3.9i at 32° from c. Depending on the polarisation, the reflectance runs from 20 to 51%, a contrast of 31 points.", "Between 0.5 and 5 eV, a small sphere of it in water absorbs with its most prominent peak at 1.66 eV, where its cross-section for each volume is 34 μm² per μm³ and ε is −3.8 + 3.0i for the polarisation that absorbs most. The sphere's plasmon needs ε₁ near −3.5 and a small ε₂.", "From 0.87 eV to 1.19 eV the crystal is hyperbolic: ε₁ is negative for one polarisation and positive for another, and in both larger in size than ε₂. The loss matters least at 1.00 eV, where ε is −21 + 6.5i at 45° from c and 12 + 6.2i along b. Its lower end is set by the positive ε₁, and just beyond it ε is 4.6 + 4.7i along b. Its upper end is set by the positive ε₁, and just beyond it ε is 16 + 17i along b."]}, "run_times": {"this_property": ["r²SCAN single point with independent-particle optics (10 atoms, 256 k-points, 128-point k-mesh for the optics, 134 bands, k·p interpolation between the k-points): 3.2 min on 4 vCPUs (Intel Xeon)."]}}